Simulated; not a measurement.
{"film": "CoAl", "face": "CoAl(110)", "precursor": "Co(acac)3", "co_reactants": ["AlH3(N(CH3)3)"], "abbreviations": {"Hacac": "acetylacetone (enol), C5H8O2", "acac": "acetylacetonate, C5H7O2"}, "about": "A calculated cycle of thermal atomic layer deposition (ALD), in growth on one face of the film itself, so it says nothing of nucleation on another material. Its values are calculated, and use a measurement only where they say so. The precursor and the process may never have been tried, and volatility wasn't calculated. * marks an adsorbed species, (g) a gas and (s) a solid. Formulas show which atoms are joined, and no multiple bonds.", "caveat": "In rev-vdW-DF2's tests of this slab with Cl, CO and an adatom, a finer k-mesh than the energies' moved an energy of adsorption by up to 0.02 eV (0.8%), a wider cell (where the site was the same) by 0.006 eV (0.3%), and more held layers by 0.04 eV (1.9%), where the percentages are of those energies' mean size. The clean slab has no moment in rev-vdW-DF2, but r²SCAN+rVV10 has a magnetic state that is 41 meV an atom lower, which isn't used.", "series": ["Thermal ALD on CoAl(110) with AlH3(N(CH3)3), in which the metal's precursor changes", "Thermal ALD on CoAl(110) from Co(acac)3, in which the co-reactant changes", "Thermal ALD from Co(acac)3 and AlH3(N(CH3)3), in which the film or its face changes"], "conditions": "Co(acac)3 at 10 Pa for 2 s, then AlH3(N(CH3)3) at 100 Pa for 10 s, each followed by 5 s in vacuum.", "method": {"slab": "The slab was cut from the crystal at rev-vdW-DF2's lattice (a = 2.839 Å), and is 6.2 Å thick, with its lowest 50% of atoms held and Al and Co outermost. It's the face that NiAl and RhAl have lowest in rev-vdW-DF2, and its surface energy is 5% above that of CoAl's own lowest, (210), at the middle of the film's range of chemical potentials.", "dft": "Plane-wave PAW DFT in our DFT code. Each adsorbed fragment and each step was calculated alone on a slab about 11 to 14 Å wide. Learned potentials proposed poses and paths, and rev-vdW-DF2 gave the structures and the adsorbates' harmonic vibrations. r²SCAN+rVV10, optB88-vdW and RPBE are single points on those. optB88-vdW is close kin to rev-vdW-DF2, so their agreement shows little. RPBE has no dispersion, and can leave a molecule unbound on those structures, which acts as a false barrier to its landing, so its kinetics means little for bulky precursors. r²SCAN+rVV10 would make this slab a magnet, so for states with a moment it ran without spin, and rev-vdW-DF2's change with spin was added. ", "network": "The steps were listed by rule: the loss of each ligand, the scissions of small fragments, chosen transfers of H and of ligands, and the ways to volatile products. A step outside that list may be faster. A metal complex or silane that any of our cycles doses is taken only in the pose in which it lands, even where a step makes it on the face. Some have a form that is lower by 0.2 to about 2 eV, so such a step can be far too slow. A larger ligand breaks down only by the one or two routes that a rough search with the learned potential PET-MAD found easiest, and takes H in one order. That choice matters: for one Ru precursor, adding other cycles' carbon fragments cut the growth 7 to 600 times, and the precursor's own deposition thousands of times. The co-reactant by itself runs on all this cycle's steps, which depend on the precursor's ligands, so its own deposit, and whether growth counts as self-limited, can differ greatly between cycles on one face.", "rates": "Harmonic transition-state theory, on the adsorbates' own modes less a saddle's lowest, with those under 50 cm⁻¹ raised to that, and ideal gases with their full entropy. There's no tunnelling, and equivalent paths count once. Diffusion and a molecule's landing in its adsorbed state are assumed to have no barrier. An atom joins or leaves a solid, with no barrier, as a bare adatom. On a flat face a lone one usually lies well above the solid, so the last ligand may leave more easily at a real step or island. A metal atom can also do so with one of the face's O, as at a kink, and in a further run with one halogen. Either can give etching, which may or may not be real. Where DFT's layers of a compound film's own elements, or of Al or Zn, gather into islands, atoms also pass straight between those and the solids, which can speed etching as well as growth, though a step's values are a lone adatom's. Other atoms first have to leave theirs.", "simulation": "Our own mean-field rate equations, with 15 sites a nm² and nothing fitted to measurements, ran from the clean face for up to 100 cycles. Residues can go on building up for thousands, so even a growth that isn't marked as still changing may later fall, or stop. By-products never return, one with a metal, Si or B but no C or H leaves no faster than its vapour pressure in that functional allows (where it isn't also a reactant, and the calculated solids and 100 Pa of O2 can make it up; RPBE's is often many powers of ten above the others', and can give false etching), and the face keeps its structure. In a cycle, residues stay on top and block the face, and a solid that their chemical potentials favour is only noted. The precursor was also run by itself, on the steps that all its cycles on this face share, and once more with its metal's carbides, nitrides, oxides and phosphides free to grow and one atomic layer of the film within reach. Any carbon of its own can also become graphite, with no barrier, in a third such run, and in no other. In those three its own O, and its N except on a nitride, are crowded as its other fragments are. No other solid has a surface of its own, so the model can miss the growth of an oxide that ends a real window. The cycles ended sooner only where they repeated exactly, or were very slow to integrate. Any others are marked as still changing if their deposit varied by over 5% plus 0.005 atoms a nm² in the last 30, unless they swing. A swing's mean can depend on the time steps. The metal and each calculated compound of the film's two elements can grow, with no barrier to nucleation or to mixing, though a bare metal atom reaches a compound only through its pure solid, and one atomic layer of the earlier film can react in each cycle, or in the whole of a reactant's run by itself. Many windows rest on that depth. Bare foreign adatoms that are under 1e-20 a site name no solid, unless the face also holds islands of them, or bare carbon chains.", "crowding": "A fragment's binding weakens as in DFT's layers of it, or of one with the same two or more atoms other than H, and steeply beyond the densest, which a small cell can make too sharp for a large ligand. Any other, and NH3, is raised by the layer's spreading pressure times its van der Waals footprint, and if it's volatile by at most its binding. Any attraction in DFT's layers is left out, unless single atoms gather into islands. A gas with a calculated vapour pressure counts as volatile above 1e-4 Pa, a sharp switch that can itself start or stop the growth. Only this cycle's own layers lend their curves, so another cycle on this face may crowd the same fragment differently. A molecule that may lie on top of the layer takes almost no room, so one that evaporates slowly can pile up past a layer. A metal complex's saddle is raised as its reactants are, and any other by the mean of its two sides. There are no hydrogen bonds between unlike species, so NH3 and H2O are hindered too much. In 5678 of our rev-vdW-DF2 calculations of a fragment or a saddle in a layer of another, made after this rule was chosen, the mean rise was 0.52 eV, and 0.80 eV by this rule, whose mean error was 0.50 eV (77% of the rises' mean size). 40% of those layers were of O, CO, Cl or F, and 75% on pure metals. A full layer can jam, since a step's products need their whole size in it, which can give a false lack of growth. Growth can be very sensitive to those sizes: making one residue 7% smaller cut one cycle's a hundredfold, and giving fragments that differ only in H their own sizes, in place of one, moved some onsets by over 200 K, in several functionals alike. The model also assumes that H crowds only H, that bare metal atoms crowd only each other, that a co-reactant's own O, N, halogen, Si, B, Al or Zn species crowd only each other (but for O beside a halide or oxide precursor), and that all the rest crowd each other. In DFT's layers those groups do crowd each other. The assumption stands in for a real layer's defects and for reactions on top of it, so the groups' amounts can add up to more than a real face holds. One further run has a single group. Where a layer was calculated in two cells, and its lone fragment binds more strongly in the wider one than in the narrower, that gain is left out, as is any smaller repulsion. Once off its Al, the alane's amine is crowded with the precursor's residues, on its own layer's curve, but is raised by at most its binding."}, "checks_against_measurements": ["This model missed our pass mark against published processes (70% of each outcome right, and temperatures within 50 K, better than guessing their median and 75% in order). So did an earlier version, whose cases guided its changes. It ran at its own doses, on flat faces, and is fitted to no case, but wasn't built blind to any. Growth counted, self-limited or not, at any temperature that the paper tried, unless one foreign solid stayed favoured. The figures are rev-vdW-DF2's. Its new cases are too few for a pass. Of 6 processes that grew the metal, it grew it in 3, but all of those are just old cases with one more dose. In 6 that grew an oxide or a nitride, it grew no metal, but nothing else either. For 7 precursors, its temperatures of decomposition were a mean 219 K from the published ones (42% of the absolute temperature; +162 K with its sign), or 120 K (23%; +40 K) if their carbon can become graphite, against 85 K for guessing their median. Many of the published ones are only upper bounds, and one is disputed. On the old cases, which are no test of the changes, it grew the metal in 19 of the 24 that did (RPBE in 4, and rev-vdW-DF2 in 2 if every adsorbate crowds every other), and wrongly in 3 of the 11 that didn't. It was off by 78 K (16%; +58 K) in 18 lowest reported temperatures of growth, against 47 K for guessing, and by 267 K (50%; +255 K) in 8 of decomposition, or 126 K (24%; +37 K) with graphite, against 86 K. Temperatures outside 50 to 650 °C count as those ends, and without graphite 9 of the 15 precursors didn't decompose below 650 °C. Most of the processes that grew the metal burn the ligands of Ru, Rh or Ir, and none confirms the model's growth from a chloride, or of a silicide or an aluminide.", "Against the tabulated enthalpies of 26 whole reactions of 12 precursors (halides, carbonyls and RuO₄), for each molecule of precursor, the mean absolute error was 1.57 eV (47% of the mean size) in rev-vdW-DF2, 1.59 (47%) in r²SCAN+rVV10, 1.94 (57%) in optB88-vdW and 1.76 (52%) in RPBE. Every one was too far uphill in every method, so the methods' spread doesn't show this error. VASP repeated three of them in all but RPBE, and was a further 0.05 to 0.36 eV uphill (2% to 13% of the error). In rev-vdW-DF2, 93 differences between them of over 0.3 eV (5.1 on average) were 15% off, and 95% had the right sign. So rev-vdW-DF2 missed our pass mark (0.5 eV and 15%). For 3 that burn two precursors' ligands, the mean absolute error was 5.53 eV (8.9% of the mean size) in rev-vdW-DF2, 4.46 (7.1%) in r²SCAN+rVV10, 5.67 (9.1%) in optB88-vdW and 4.88 (7.8%) in RPBE. So rev-vdW-DF2 missed our pass mark (the same).", "Against 15 barriers of small molecules on Ru, Rh, Ir and NiAl, derived from measurements (three are those of functionals that match molecular beams, one of them RPBE), the mean absolute error was 0.41 eV (46% of the mean size) in rev-vdW-DF2, 0.50 (55%) in r²SCAN+rVV10, 0.35 (39%) in optB88-vdW and 0.16 (18%) in RPBE. On average rev-vdW-DF2 put the 7 from the gas 0.56 eV (77%) too low, the 5 splittings on the surface 0.29 eV (31%) too low and the 3 recombinations 0.28 eV (22%) too high. In rev-vdW-DF2, 29 differences between them of over 0.2 eV (0.87 on average) were 58% off, and 86% had the right sign. So rev-vdW-DF2 missed our pass mark (0.2 eV and 25%, with differences under 50% off and 85% right in sign). RPBE met it. Trends between faces are barely tested. No measured case had a halogen, a precursor or a large ligand, or was on Mo or a silicide.", "Against 9 binding energies of H, O and small molecules on Ru, Rh and Ir, derived from measurements, the mean absolute error was 0.33 eV (29% of the mean size) in rev-vdW-DF2, 0.49 (43%) in r²SCAN+rVV10, 0.33 (29%) in optB88-vdW and 0.29 (25%) in RPBE. In rev-vdW-DF2, all of them were too strong. RPBE's error is mostly that of NH₃ and two alkanes, which it binds too weakly or not at all. In rev-vdW-DF2, 7 differences between them of over 0.2 eV (0.61 on average) were 25% off, and 100% had the right sign. So rev-vdW-DF2 missed our pass mark (0.2 eV and 25%, with differences under 50% off and 85% right in sign). Trends between faces are barely tested. No measured case had a halogen, a precursor or a large ligand, or was on Mo or a compound."], "this_network": {"fragments": 105, "steps": {"with a saddle": 152, "with no saddle on their lowest proposed path": 2, "with an estimated top": 3}, "layers": 20}, "how_steps_are_given": "Each functional's list is the reaction energy and the barrier (electronic, in eV), and log10 of the rate constant per second at 200, 300 and 400 °C. All are for the bare face, and count from reactants that lie apart, so crowding changes them. A rate is the constant times each reactant's coverage, and a landing's is for one site at its dose's pressure. The bonds and the prefactor are rev-vdW-DF2's, and the prefactor goes with the electronic barrier at 300 °C. The lists of fastest steps rank only scissions, chosen transfers and desorption, and not additions or most other reverse steps, which may be faster.", "cycle": {"simulation": "rev-vdW-DF2's at 400 °C", "outcome": "the cycles deposit an excess of the co-reactant's metal, with solid C favoured; the co-reactant by itself, from the clean face, goes on depositing its own metal", "route": "A closed route for one unit of film, which doesn't run at any useful rate. It's pieced together from the commonest steps in any of that simulation's cycles, with a preference for taking up a co-reactant and for ordinary by-products.", "net": {"reaction": "Co(acac)3(g) + AlH3(N(CH3)3)(g) → CoAl(s) + 11/2 C2H4(g) + HCN(g) + 6 CO(g) + 5 H2(g)", "electronic energy, and free energy at 200, 300 and 400 °C with each gas at 1 bar, in eV": {"rev-vdW-DF2": [12.89, 0.04, -2.27, -4.58], "r²SCAN+rVV10": [14.71, 1.87, -0.45, -2.76], "optB88-vdW": [12.7, -0.15, -2.47, -4.77], "RPBE": [9.22, -3.63, -5.94, -8.25]}, "agreement": "The functionals agree on the sign at 300 °C, where they differ by up to 5.49 eV, or 197% of its mean size.", "by_other_methods": {"about": "Enthalpy at 298 K, partly from measurement. The gases and the solid's free atoms are in each method, in Gaussians, with rev-vdW-DF2's vibrations. The atoms condense by their elements' measured enthalpies of sublimation (CRC Handbook, 2000), and a compound forms from its elements in rev-vdW-DF2. It has no spin–orbit coupling, whose lowering of a heavy atom would put deposition further downhill. No rate or simulation uses it. Against the tabulated enthalpies of 12 reductions of gaseous halides and oxides by H₂, the mean absolute error was 0.46 eV (20% of the mean size) in ωB97M-V, 0.55 (23%) in ωB97M(2) and 0.35 (15%) in CCSD(T). So ωB97M-V missed our pass mark (0.5 eV and 15%). On the 26 reactions by which the slabs' methods were checked, the mean absolute error was 0.72 eV (21% of the mean size) in ωB97M-V, 0.85 (25%) in ωB97M(2) and 0.32 (9.4%) in CCSD(T). On the 3 that burn ligands, the mean absolute error was 1.68 eV (2.7% of the mean size) in ωB97M-V, 1.68 (2.7%) in ωB97M(2) and 0.32 (2.1%) in CCSD(T) (on the 1 that gave a value). No scored case had Rh or Ir. The double hybrid ωB97M(2) can break down on Ni and Co complexes: it gives 4.0 eV for Ni(CO)4 → Ni + 4 CO, over twice CCSD(T)'s 1.9. No scored case had Co.", "enthalpy_at_25_°C_eV": {"ωB97M-V": 9.01, "ωB97M(2)": 9.71}}}, "doses": [{"dose": "Co(acac)3", "sum": "Co(acac)3(g) + 9 Al* → CoAl(s) + 8 AlH* + 3 CCCHCC* + 5 H2(g) + 6 O*", "steps": [{"step": "Co(acac)3(g) → Co(acac)3*", "rev-vdW-DF2": [-2.26, 0.0, 3.6, 3.6, 3.6], "r²SCAN+rVV10": [-2.81, 0.0, 3.6, 3.6, 3.6], "optB88-vdW": [-2.21, 0.0, 3.6, 3.6, 3.6], "RPBE": [1.4, 1.4, -20.6, -18.0, -16.2]}, {"step": "Co(acac)3* → Co(CH3C(O)CHC(CH2)O)(acac)2* + H*", "rev-vdW-DF2": [-1.27, 0.17, 11.9, 12.0, 12.1], "r²SCAN+rVV10": [-1.25, 0.2, 11.6, 11.8, 11.9], "optB88-vdW": [-1.11, 0.25, 11.1, 11.4, 11.5], "RPBE": [0.01, 10.1, 10.6, 10.9], "bonds_at_the_saddle": "C–H 1.35 Å", "log10_prefactor": 13.5}, {"step": "Co(CH3C(O)CHC(CH2)O)(acac)2* → Co(acac)2* + CH3C(O)CHC(CH2)O*", "note": "Its lowest proposed path had no saddle. Any further barrier is the height of a pose on that path over the lowest one.", "rev-vdW-DF2": [-1.16, 0.19, 11.8, 12.2, 12.5], "r²SCAN+rVV10": [-1.12, 10.7, 11.3, 11.7], "optB88-vdW": [-1.0, 0.2, 11.7, 12.2, 12.5], "RPBE": [-1.45, 0.0, 13.0, 13.1, 13.1], "log10_prefactor": 13.9}, {"step": "Co(acac)2* → Co(CH3C(O)CHC(CH2)O)(acac)* + H*", "rev-vdW-DF2": [-0.17, 0.57, 8.5, 9.3, 9.9], "r²SCAN+rVV10": [0.56, 8.7, 9.4, 10.0], "optB88-vdW": [-0.28, 0.58, 8.4, 9.2, 9.8], "RPBE": [-0.62, 0.63, 7.8, 8.8, 9.4], "bonds_at_the_saddle": "C–H 1.52 Å", "log10_prefactor": 14.3}, {"step": "Co(CH3C(O)CHC(CH2)O)(acac)* → Co(acac)* + CH3C(O)CHC(CH2)O*", "note": "Its top is the highest of several saddles.", "rev-vdW-DF2": [-0.45, 0.68, 6.3, 7.5, 8.4], "r²SCAN+rVV10": [-0.1, 1.8, 3.9, 5.3], "optB88-vdW": [-0.27, 0.66, 6.5, 7.7, 8.5], "RPBE": [-0.25, 0.25, 10.8, 11.3, 11.6], "bonds_at_the_saddle": "Co–O 1.98 Å", "log10_prefactor": 13.5}, {"step": "Co(acac)* → Co(CH3C(O)CHC(CH2)O)* + H*", "rev-vdW-DF2": [-0.31, 0.85, 5.7, 7.1, 8.1], "r²SCAN+rVV10": [0.86, 5.6, 7.0, 8.0], "optB88-vdW": [-0.26, 0.84, 5.8, 7.2, 8.2], "RPBE": [-0.51, 0.45, 10.0, 10.7, 11.1], "bonds_at_the_saddle": "C–H 1.47 Å", "log10_prefactor": 14.6}, {"step": "Co(CH3C(O)CHC(CH2)O)* → Co* + CH3C(O)CHC(CH2)O*", "rev-vdW-DF2": [-0.03, 0.49, 6.9, 7.7, 8.4], "r²SCAN+rVV10": [0.1, 6.6, 7.5, 8.2], "optB88-vdW": [0.03, 0.51, 6.7, 7.6, 8.2], "RPBE": [0.47, 0.95, 2.0, 3.7, 4.9], "bonds_at_the_saddle": "Co–O 2.30 Å", "log10_prefactor": 12.1}, {"step": "CH3C(O)CHC(CH2)O* → CH3CCHC(CH2)O* + O*", "times": "3", "rev-vdW-DF2": [-0.26, 0.77, 5.6, 6.9, 7.9], "r²SCAN+rVV10": [-0.47, 0.78, 5.4, 6.8, 7.7], "optB88-vdW": [-0.35, 0.71, 6.2, 7.4, 8.3], "RPBE": [-0.2, 0.93, 3.9, 5.5, 6.7], "bonds_at_the_saddle": "C–O 1.95 Å", "log10_prefactor": 13.7}, {"step": "CH3CCHC(CH2)O* → CH3CCHCCH2* + O*", "times": "3", "rev-vdW-DF2": [-0.65, 0.54, 8.4, 9.3, 9.9], "r²SCAN+rVV10": [-0.66, 0.66, 7.0, 8.1, 8.9], "optB88-vdW": [-0.71, 8.6, 9.4, 10.0], "RPBE": [0.61, 7.6, 8.6, 9.3], "bonds_at_the_saddle": "C–O 1.75 Å", "log10_prefactor": 14.0}, {"step": "CH3CCHCCH2* → CH3CCHCCH* + H*", "times": "3", "rev-vdW-DF2": [-0.69, 0.2, 12.2, 12.4, 12.5], "r²SCAN+rVV10": [-0.86, 0.14, 12.9, 12.9, 13.0], "optB88-vdW": [-0.63, 0.28, 11.3, 11.7, 11.9], "RPBE": [-0.6, 0.27, 11.4, 11.8, 12.0], "bonds_at_the_saddle": "C–H 1.53 Å", "log10_prefactor": 14.2}, {"step": "CH3CCHCCH* → CH2CCHCCH* + H*", "times": "3", "rev-vdW-DF2": [-0.32, 0.72, 5.9, 7.0, 7.8], "r²SCAN+rVV10": [-0.46, 0.74, 5.7, 6.9, 7.7], "optB88-vdW": [-0.22, 0.86, 4.5, 5.8, 6.8], "RPBE": [-0.15, 0.93, 3.7, 5.2, 6.3], "bonds_at_the_saddle": "C–H 1.55 Å", "log10_prefactor": 13.4}, {"step": "CH2CCHCCH* → CHCCHCCH* + H*", "times": "3", "rev-vdW-DF2": [-0.4, 0.42, 9.7, 10.2, 10.6], "r²SCAN+rVV10": [-0.47, 0.4, 9.8, 10.4, 10.8], "optB88-vdW": [-0.3, 0.53, 8.5, 9.2, 9.8], "RPBE": [-0.24, 0.57, 8.0, 8.8, 9.5], "bonds_at_the_saddle": "C–H 1.57 Å", "log10_prefactor": 13.9}, {"step": "CHCCHCCH* → CHCCHCC* + H*", "times": "3", "rev-vdW-DF2": [-0.05, 0.84, 5.5, 6.9, 7.9], "r²SCAN+rVV10": [-0.09, 0.86, 5.3, 6.7, 7.7], "optB88-vdW": [-0.03, 0.87, 5.2, 6.6, 7.6], "RPBE": [-0.02, 0.88, 5.1, 6.5, 7.6], "bonds_at_the_saddle": "C–H 1.53 Å", "log10_prefactor": 14.3}, {"step": "CHCCHCC* → CCCHCC* + H*", "times": "3", "rev-vdW-DF2": [0.23, 1.04, 3.6, 5.3, 6.6], "r²SCAN+rVV10": [0.2, 1.13, 2.6, 4.5, 5.9], "optB88-vdW": [0.27, 1.06, 3.4, 5.2, 6.4], "RPBE": [0.28, 1.09, 3.0, 4.8, 6.1], "bonds_at_the_saddle": "C–H 1.60 Å", "log10_prefactor": 14.5}, {"step": "Al* + H* → AlH*", "times": "8", "rev-vdW-DF2": [0.25, 0.4, 9.3, 10.0, 10.6], "r²SCAN+rVV10": [0.26, 0.43, 9.0, 9.8, 10.4], "optB88-vdW": [0.39, 9.4, 10.1, 10.6], "RPBE": [0.08, 0.38, 9.5, 10.2, 10.7], "bonds_at_the_saddle": "Al–H 2.10 Å", "log10_prefactor": 13.6}, {"step": "2 H* → H2*, with no saddle by assumption", "times": "5", "note": "Many starts of H2* fell apart as they relaxed on the learned potential PET-MAD, so the simulation lets it split and rejoin with no saddle, beside any path that has one. DFT didn't test that.", "reaction_energy_eV": {"rev-vdW-DF2": 1.43, "r²SCAN+rVV10": 1.67, "optB88-vdW": 1.3, "RPBE": 1.2}}, {"step": "H2* → H2(g)", "times": "5", "rev-vdW-DF2": [0.04, 0.04, 11.6, 11.5, 11.4], "r²SCAN+rVV10": [0.04, 0.04, 11.7, 11.6, 11.5], "optB88-vdW": [0.05, 0.05, 11.5, 11.4, 11.3], "RPBE": [0.0, 0.0, 12.1, 11.9, 11.8], "log10_prefactor": 11.9}, {"step": "Co* → Co(s)", "note": "r²SCAN+rVV10's energy is left out, since the adatom's borrowed change with spin wouldn't cancel against the solid's own. That functional's simulation still uses it.", "reaction_energy_eV": {"rev-vdW-DF2": -0.96, "optB88-vdW": -0.91, "RPBE": -0.7}}, {"step": "Co(s) + Al* → CoAl(s)", "reaction_energy_eV": {"rev-vdW-DF2": -0.65, "r²SCAN+rVV10": -0.53, "optB88-vdW": -0.62, "RPBE": -0.77}}]}, {"dose": "AlH3(N(CH3)3)", "sum": "AlH3(N(CH3)3)(g) + 8 AlH* + 3 CCCHCC* + 6 O* → 9 Al* + 11/2 C2H4(g) + HCN(g) + 6 CO(g)", "steps": [{"step": "AlH3(N(CH3)3)(g) → AlH3(N(CH3)3)*", "rev-vdW-DF2": [-3.44, 0.0, 4.9, 4.9, 4.9], "r²SCAN+rVV10": [-3.92, 0.0, 4.9, 4.9, 4.9], "optB88-vdW": [-3.29, 0.0, 4.9, 4.9, 4.9], "RPBE": [-2.48, 0.0, 4.9, 4.9, 4.9]}, {"step": "AlH3(N(CH3)3)* → AlH3* + N(CH3)3*", "rev-vdW-DF2": [0.28, 0.77, 6.4, 7.8, 8.7], "r²SCAN+rVV10": [0.37, 0.88, 5.3, 6.9, 7.9], "optB88-vdW": [0.28, 0.76, 6.5, 7.9, 8.8], "RPBE": [0.38, 0.59, 8.3, 9.4, 10.1], "bonds_at_the_saddle": "Al–N 3.66 Å", "log10_prefactor": 14.6}, {"step": "N(CH3)3* → CH3N(CH2)CH3* + H*", "rev-vdW-DF2": [-0.44, 0.56, 7.8, 8.6, 9.2], "r²SCAN+rVV10": [-0.64, 0.46, 8.9, 9.5, 10.0], "optB88-vdW": [-0.25, 0.69, 6.5, 7.5, 8.2], "RPBE": [-0.1, 0.8, 5.2, 6.5, 7.4], "bonds_at_the_saddle": "C–H 1.44 Å", "log10_prefactor": 13.5}, {"step": "CH3N(CH2)CH3* → CH3N(CH)CH3* + H*", "rev-vdW-DF2": [-0.31, 0.23, 11.7, 12.0, 12.2], "r²SCAN+rVV10": [-0.28, 0.25, 11.4, 11.8, 12.0], "optB88-vdW": [0.26, 11.3, 11.7, 11.9], "RPBE": [0.26, 11.4, 11.7, 12.0], "bonds_at_the_saddle": "C–H 1.64 Å", "log10_prefactor": 14.0}, {"step": "CH3N(CH)CH3* → CH3N(C)CH3* + H*", "rev-vdW-DF2": [-1.17, 11.6, 11.9, 12.1], "r²SCAN+rVV10": [-1.36, 0.06, 12.7, 12.8, 12.8], "optB88-vdW": [-1.09, 0.2, 11.3, 11.6, 11.8], "RPBE": [-1.29, 0.17, 11.6, 11.9, 12.1], "bonds_at_the_saddle": "C–H 1.15 Å", "log10_prefactor": 13.3}, {"step": "CH3N(C)CH3* → CH3N(C)CH2* + H*", "rev-vdW-DF2": [0.31, 1.37, -0.1, 2.2, 3.8], "r²SCAN+rVV10": [0.26, 1.38, -0.1, 2.2, 3.8], "optB88-vdW": [0.41, 1.49, -1.3, 1.2, 3.0], "RPBE": [0.49, 1.55, -2.0, 0.7, 2.5], "bonds_at_the_saddle": "C–H 1.44 Å", "log10_prefactor": 14.3}, {"step": "CH3N(C)CH2* → CH3NC* + CH2*", "rev-vdW-DF2": [-0.28, 0.94, 4.0, 5.6, 6.8], "r²SCAN+rVV10": [-0.55, 0.94, 3.9, 5.6, 6.7], "optB88-vdW": [-0.22, 0.93, 4.1, 5.7, 6.9], "RPBE": [-0.17, 0.96, 3.7, 5.4, 6.6], "bonds_at_the_saddle": "N–C 1.96 Å", "log10_prefactor": 13.9}, {"step": "AlH3* → AlH2* + H*", "rev-vdW-DF2": [0.01, 13.0, 13.1, 13.1], "r²SCAN+rVV10": [-0.15, 0.02, 13.0, 13.1, 13.1], "optB88-vdW": [0.02, 13.0, 13.1, 13.1], "RPBE": [0.01, 13.0, 13.1, 13.1], "bonds_at_the_saddle": "Al–H 2.23 Å", "log10_prefactor": 13.2}, {"step": "CH3NC* → CH2NC* + H*", "rev-vdW-DF2": [0.14, 1.14, 1.6, 3.4, 4.7], "r²SCAN+rVV10": [0.21, 1.17, 1.3, 3.1, 4.5], "optB88-vdW": [0.17, 1.2, 0.9, 2.9, 4.2], "RPBE": [0.1, 1.34, -0.5, 1.6, 3.2], "bonds_at_the_saddle": "C–H 1.70 Å", "log10_prefactor": 13.5}, {"step": "CH2NC* → CN* + CH2*", "rev-vdW-DF2": [-0.41, 0.68, 5.7, 6.9, 7.7], "r²SCAN+rVV10": [-0.77, 0.57, 6.8, 7.8, 8.5], "optB88-vdW": [-0.32, 0.73, 5.2, 6.4, 7.3], "RPBE": [-0.07, 0.87, 3.6, 5.2, 6.2], "bonds_at_the_saddle": "N–C 1.79 Å", "log10_prefactor": 12.8}, {"step": "AlH2* → AlH* + H*", "rev-vdW-DF2": [-0.11, 0.03, 13.0, 13.1, 13.1], "r²SCAN+rVV10": [-0.08, 0.04, 13.0, 13.1, 13.1], "optB88-vdW": [-0.09, 0.04, 13.0, 13.1, 13.1], "RPBE": [-0.09, 0.04, 13.0, 13.1, 13.1], "bonds_at_the_saddle": "Al–H 2.32 Å", "log10_prefactor": 13.3}, {"step": "AlH* → Al* + H*", "times": "9", "rev-vdW-DF2": [-0.25, 11.8, 12.1, 12.3], "r²SCAN+rVV10": [-0.26, 11.8, 12.0, 12.2], "optB88-vdW": [0.23, 11.1, 11.4, 11.7], "RPBE": [-0.08, 0.3, 10.3, 10.8, 11.2], "bonds_at_the_saddle": "Al–H 2.10 Å", "log10_prefactor": 13.5}, {"step": "CH2* → CH* + H*", "times": "2", "rev-vdW-DF2": [-0.65, 0.05, 12.9, 12.9, 12.9], "r²SCAN+rVV10": [-0.65, 0.06, 12.8, 12.8, 12.9], "optB88-vdW": [-0.65, 0.06, 12.7, 12.8, 12.8], "RPBE": [-0.62, 0.06, 12.8, 12.8, 12.9], "bonds_at_the_saddle": "C–H 1.50 Å", "log10_prefactor": 13.3}, {"step": "CH* + O* → HCO*", "times": "6", "rev-vdW-DF2": [0.74, 1.21, 0.0, 2.2, 3.8], "r²SCAN+rVV10": [0.81, 1.32, -1.2, 1.3, 3.0], "optB88-vdW": [0.81, 1.26, -0.6, 1.8, 3.4], "RPBE": [1.21, 0.0, 2.3, 3.8], "bonds_at_the_saddle": "C–O 1.72 Å", "log10_prefactor": 12.9}, {"step": "HCO* → CO* + H*", "times": "6", "rev-vdW-DF2": [-1.13, 0.62, 7.3, 8.4, 9.1], "r²SCAN+rVV10": [-1.18, 0.78, 5.6, 6.9, 7.9], "optB88-vdW": [0.62, 7.3, 8.3, 9.1], "RPBE": [-1.38, 0.56, 7.9, 8.9, 9.5], "bonds_at_the_saddle": "C–H 1.15 Å", "log10_prefactor": 13.8}, {"step": "CO* → CO(g)", "times": "6", "rev-vdW-DF2": [2.3, 2.3, -7.9, -3.8, -0.9], "r²SCAN+rVV10": [2.53, 2.53, -10.3, -5.8, -2.6], "optB88-vdW": [2.23, 2.23, -7.1, -3.2, -0.4], "RPBE": [1.9, 1.9, -3.6, -0.3, 2.1], "log10_prefactor": 16.4}, {"step": "CCCHCC* + H* → CHCCHCC*", "times": "3", "rev-vdW-DF2": [-0.23, 0.81, 4.1, 5.7, 6.7], "r²SCAN+rVV10": [-0.2, 0.93, 2.8, 4.6, 5.8], "optB88-vdW": [-0.27, 0.78, 4.4, 5.9, 6.9], "RPBE": [-0.28, 0.81, 4.1, 5.6, 6.7], "bonds_at_the_saddle": "C–H 1.60 Å", "log10_prefactor": 12.8}, {"step": "CHCCHCC* → CHCC* + CHC*", "times": "3", "rev-vdW-DF2": [0.85, 1.64, -3.8, -0.8, 1.3], "r²SCAN+rVV10": [0.85, 1.66, -4.0, -1.0, 1.2], "optB88-vdW": [0.79, 1.63, -3.7, -0.7, 1.4], "RPBE": [0.99, 1.71, -4.5, -1.4, 0.8], "bonds_at_the_saddle": "C–C 2.17 Å", "log10_prefactor": 13.6}, {"step": "CHCC* → CCC* + H*", "times": "3", "rev-vdW-DF2": [-0.13, 0.68, 7.2, 8.2, 9.0], "r²SCAN+rVV10": [-0.19, 0.71, 6.8, 7.9, 8.7], "optB88-vdW": [-0.05, 0.75, 6.4, 7.6, 8.5], "RPBE": [-0.15, 0.69, 7.1, 8.1, 8.9], "bonds_at_the_saddle": "C–H 1.68 Å", "log10_prefactor": 14.2}, {"step": "CCC* → C2* + C*", "times": "3", "rev-vdW-DF2": [-0.07, 1.19, 0.1, 2.3, 3.8], "r²SCAN+rVV10": [-0.11, 1.14, 0.7, 2.8, 4.3], "optB88-vdW": [-0.14, 1.2, 0.0, 2.2, 3.8], "RPBE": [0.18, 1.41, -2.2, 0.4, 2.2], "bonds_at_the_saddle": "C–C 1.86 Å", "log10_prefactor": 12.8}, {"step": "CN* + H* → HCN*", "rev-vdW-DF2": [0.03, 1.0, 2.5, 4.3, 5.7], "r²SCAN+rVV10": [0.03, 1.07, 1.7, 3.7, 5.1], "optB88-vdW": [0.02, 1.03, 2.2, 4.1, 5.4], "RPBE": [0.11, 0.99, 2.5, 4.4, 5.7], "bonds_at_the_saddle": "C–H 1.41 Å", "log10_prefactor": 13.1}, {"step": "HCN* → HCN(g)", "rev-vdW-DF2": [2.29, 2.29, -6.8, -2.6, 0.3], "r²SCAN+rVV10": [2.67, 2.67, -10.8, -5.9, -2.5], "optB88-vdW": [2.17, 2.17, -5.5, -1.6, 1.2], "RPBE": [1.47, 1.47, 1.9, 4.6, 6.4], "log10_prefactor": 17.5}, {"step": "C2* + H* → CHC*", "times": "5/2", "rev-vdW-DF2": [-0.28, 1.02, 2.3, 4.2, 5.5], "r²SCAN+rVV10": [-0.32, 1.02, 2.3, 4.2, 5.5], "optB88-vdW": [-0.27, 1.06, 1.8, 3.8, 5.2], "RPBE": [-0.35, 0.99, 2.5, 4.4, 5.7], "bonds_at_the_saddle": "C–H 1.62 Å", "log10_prefactor": 13.1}, {"step": "CHC* + H* → CH2C*", "times": "11/2", "rev-vdW-DF2": [0.02, 0.92, 3.8, 5.5, 6.7], "r²SCAN+rVV10": [0.06, 0.96, 3.3, 5.1, 6.4], "optB88-vdW": [0.0, 0.95, 3.4, 5.2, 6.5], "RPBE": [0.81, 4.9, 6.4, 7.5], "bonds_at_the_saddle": "C–H 1.48 Å", "log10_prefactor": 13.6}, {"step": "CH2C* + H* → CH2CH*", "times": "11/2", "rev-vdW-DF2": [0.51, 0.88, 3.4, 5.1, 6.2], "r²SCAN+rVV10": [0.62, 1.01, 2.1, 4.0, 5.3], "optB88-vdW": [0.47, 0.86, 3.6, 5.2, 6.4], "RPBE": [0.46, 0.91, 3.1, 4.8, 6.0], "bonds_at_the_saddle": "C–H 1.58 Å", "log10_prefactor": 12.8}, {"step": "CH2CH* + H* → C2H4*", "times": "11/2", "rev-vdW-DF2": [0.2, 0.5, 7.4, 8.4, 9.1], "r²SCAN+rVV10": [0.22, 7.3, 8.3, 9.0], "optB88-vdW": [0.18, 7.3, 8.3, 9.0], "RPBE": [0.51, 7.4, 8.3, 9.0], "bonds_at_the_saddle": "C–H 1.70 Å", "log10_prefactor": 12.8}, {"step": "C2H4* → C2H4(g)", "times": "11/2", "rev-vdW-DF2": [1.4, 1.4, 2.4, 5.0, 6.7], "r²SCAN+rVV10": [1.69, 1.69, -0.7, 2.4, 4.5], "optB88-vdW": [1.25, 1.25, 4.0, 6.3, 7.8], "RPBE": [0.61, 0.61, 10.8, 11.9, 12.6], "log10_prefactor": 17.2}, {"step": "C2* → 2 C*", "times": "1/2", "rev-vdW-DF2": [-0.5, 1.18, 0.6, 2.8, 4.3], "r²SCAN+rVV10": [-0.77, 1.17, 0.7, 2.9, 4.3], "optB88-vdW": [-0.38, 1.28, -0.5, 1.8, 3.5], "RPBE": [-0.2, 1.53, -3.1, -0.4, 1.6], "bonds_at_the_saddle": "C–C 2.00 Å", "log10_prefactor": 13.1}, {"step": "C* + H* → CH*", "times": "4", "rev-vdW-DF2": [0.14, 1.04, 2.1, 4.0, 5.4], "r²SCAN+rVV10": [0.25, 1.4, 3.5, 4.9], "optB88-vdW": [0.1, 1.05, 2.0, 3.9, 5.3], "RPBE": [-0.11, 1.03, 2.2, 4.1, 5.5], "bonds_at_the_saddle": "C–H 1.53 Å", "log10_prefactor": 13.2}]}]}, "competing_reactions": {"fastest_steps_of_each_reactant_and_ligand": {"Co(acac)3*": [{"step": "Co(acac)3* → Co(CH3C(O)CHC(CH2)O)(acac)2* + H*", "values": "as above"}, {"step": "Co(acac)3* → Co(acac)2* + acac*", "note": "Its top is the highest of several saddles.", "rev-vdW-DF2": [-2.08, 0.36, 10.1, 10.7, 11.2], "r²SCAN+rVV10": [-2.05, 6.8, 8.0, 8.9], "optB88-vdW": [-1.8, 0.32, 10.6, 11.1, 11.5], "RPBE": [-1.2, 0.06, 13.0, 13.1, 13.1], "bonds_at_the_saddle": "Co–O 2.11 Å", "log10_prefactor": 13.9}, {"step": "Co(acac)3* → Co(acac)3(g)", "rev-vdW-DF2": [2.26, 2.26, -1.8, 2.5, 5.5], "r²SCAN+rVV10": [2.81, 2.81, -7.7, -2.3, 1.3], "optB88-vdW": [2.21, 2.21, -1.3, 2.9, 5.8], "RPBE": [-1.4, 0.0, 13.0, 13.1, 13.1], "log10_prefactor": 22.4}], "AlH3(N(CH3)3)*": [{"step": "AlH3(N(CH3)3)* → AlH2(N(CH3)3)* + H*", "rev-vdW-DF2": [-0.15, 0.04, 13.0, 13.1, 13.1], "r²SCAN+rVV10": [-0.28, 0.05, 12.9, 13.0, 13.0], "optB88-vdW": [-0.03, 0.05, 12.9, 12.9, 13.0], "RPBE": [-0.1, 0.04, 13.0, 13.1, 13.1], "bonds_at_the_saddle": "Al–H 2.31 Å", "log10_prefactor": 13.4}, {"step": "AlH3(N(CH3)3)* → AlH3* + N(CH3)3*", "values": "as above"}, {"step": "AlH3(N(CH3)3)* → AlH3(N(CH3)3)(g)", "rev-vdW-DF2": [3.44, 3.44, -18.8, -12.6, -8.3], "r²SCAN+rVV10": [3.92, 3.92, -24.0, -16.8, -11.9], "optB88-vdW": [3.29, 3.29, -17.3, -11.3, -7.2], "RPBE": [2.48, 2.48, -8.6, -4.1], "log10_prefactor": 17.6}], "acac*": [{"step": "acac* → CH3C(O)CHC(CH2)O* + H*", "rev-vdW-DF2": [-0.35, 0.56, 8.0, 8.9, 9.5], "r²SCAN+rVV10": [-0.32, 0.63, 7.3, 8.3, 9.0], "optB88-vdW": [-0.31, 0.61, 7.5, 8.4, 9.1], "RPBE": [-0.24, 0.73, 6.2, 7.4, 8.2], "bonds_at_the_saddle": "C–H 1.50 Å", "log10_prefactor": 13.8}, {"step": "acac* → CH3CCHC(CH3)O* + O*", "rev-vdW-DF2": [-0.28, 0.57, 7.5, 8.5, 9.3], "r²SCAN+rVV10": [-0.36, 0.65, 6.7, 7.8, 8.6], "optB88-vdW": [-0.37, 0.45, 8.8, 9.6, 10.1], "RPBE": [-0.24, 0.53, 7.9, 8.9, 9.5], "bonds_at_the_saddle": "C–O 1.76 Å", "log10_prefactor": 13.5}, {"step": "acac* → CH3C(CH)O* + CH3CO*", "rev-vdW-DF2": [-0.08, 0.64, 7.1, 8.2, 9.0], "r²SCAN+rVV10": [-0.05, 0.81, 5.2, 6.7, 7.7], "optB88-vdW": [-0.1, 0.61, 7.4, 8.5, 9.3], "RPBE": [-0.33, 0.48, 8.7, 9.6, 10.2], "bonds_at_the_saddle": "C–C 1.85 Å", "log10_prefactor": 13.8}], "N(CH3)3*": [{"step": "N(CH3)3* → N(CH3)3(g)", "rev-vdW-DF2": [0.93, 0.93, 7.6, 9.1, 10.2], "r²SCAN+rVV10": [0.97, 0.97, 7.2, 8.8, 9.9], "optB88-vdW": [1.02, 1.02, 6.7, 8.4, 9.5], "RPBE": [0.07, 0.07, 13.0, 13.1, 13.1], "log10_prefactor": 17.3}, {"step": "N(CH3)3* → CH3N(CH2)CH3* + H*", "values": "as above"}]}, "the_precursor_alone": {"about": "One dose and purge of the precursor on the clean face at 400 °C, in rev-vdW-DF2's simulation.", "gases_given_off_less_taken_up_per_nm2": {"H2(g)": 6.4, "Co(acac)3(g)": -0.66, "CO(g)": 0.4}, "left_on_each_nm2": {"O*": 3.6, "CCCHCC*": 1.0, "CCC*": 0.97, "Co*": 0.23, "C*": 0.23, "CCCCC*": 0.21}, "one_of_its_routes": "Co(acac)3(g) → Co(s) + 3 CCCHCC* + 9 H2(g) + 6 O*", "steps": [{"step": "Co(acac)3(g) → Co(acac)3*", "values": "as above"}, {"step": "Co(acac)3* → Co(CH3C(O)CHC(CH2)O)(acac)2* + H*", "values": "as above"}, {"step": "Co(CH3C(O)CHC(CH2)O)(acac)2* → Co(acac)2* + CH3C(O)CHC(CH2)O*", "values": "as above"}, {"step": "Co(acac)2* → Co(CH3C(O)CHC(CH2)O)(acac)* + H*", "values": "as above"}, {"step": "Co(CH3C(O)CHC(CH2)O)(acac)* → Co(acac)* + CH3C(O)CHC(CH2)O*", "values": "as above"}, {"step": "Co(acac)* → Co(CH3C(O)CHC(CH2)O)* + H*", "values": "as above"}, {"step": "Co(CH3C(O)CHC(CH2)O)* → Co* + CH3C(O)CHC(CH2)O*", "values": "as above"}, {"step": "CH3C(O)CHC(CH2)O* → CH3CCHC(CH2)O* + O*", "times": "3", "values": "as above"}, {"step": "CH3CCHC(CH2)O* → CH3CCHCCH2* + O*", "times": "3", "values": "as above"}, {"step": "CH3CCHCCH2* → CH3CCHCCH* + H*", "times": "3", "values": "as above"}, {"step": "CH3CCHCCH* → CH2CCHCCH* + H*", "times": "3", "values": "as above"}, {"step": "CH2CCHCCH* → CHCCHCCH* + H*", "times": "3", "values": "as above"}, {"step": "CHCCHCCH* → CHCCHCC* + H*", "times": "3", "values": "as above"}, {"step": "CHCCHCC* → CCCHCC* + H*", "times": "3", "values": "as above"}, {"step": "2 H* → H2*, with no saddle by assumption", "times": "9", "values": "as above"}, {"step": "H2* → H2(g)", "times": "9", "values": "as above"}, {"step": "Co* → Co(s)", "values": "as above"}]}, "by_thermodynamics": {"about": "Each reactant's most favourable overall reaction by itself or with the film, whatever its rate, among the calculated solids and this network's gases, by rev-vdW-DF2's free energy at 300 °C.", "Co(acac)3": {"reaction": "4 CoAl(s) + Co(acac)3(g) → 2 Al2O3(s) + 5 Co(s) + 39/4 C(s) + 21/4 CH4(g)", "electronic energy, and free energy at 200, 300 and 400 °C with each gas at 1 bar, in eV": {"rev-vdW-DF2": [-19.05, -21.28, -21.65, -22.0], "r²SCAN+rVV10": [-20.88, -23.1, -23.48, -23.82], "optB88-vdW": [-20.06, -22.29, -22.66, -23.01], "RPBE": [-15.67, -17.89, -18.27, -18.62]}, "agreement": "The functionals agree on the sign at 300 °C, where they differ by up to 5.21 eV, or 24% of its mean size."}, "AlH3(N(CH3)3)": {"reaction": "AlH3(N(CH3)3)(g) → AlN(s) + 3 CH4(g)", "electronic energy, and free energy at 200, 300 and 400 °C with each gas at 1 bar, in eV": {"rev-vdW-DF2": [-4.87, -5.97, -6.21, -6.44], "r²SCAN+rVV10": [-5.29, -6.39, -6.63, -6.86], "optB88-vdW": [-4.94, -6.04, -6.27, -6.5], "RPBE": [-4.98, -6.09, -6.32, -6.55]}, "agreement": "The functionals agree on the sign at 300 °C, where they differ by up to 0.42 eV, or 7% of its mean size."}}, "decomposition_in_the_gas": {"method": "Single points in Gaussian bases in our DFT code, on PBE0-D3(BJ) structures, for the single steps that a search with the learned potential OrbMol-v2 found likeliest. Saddles have transition-state theory's rates, and bonds that break without one a ceiling, from rejoining at every collision. The rates are for 10 Pa of the vapour in 100 Pa of N2, and are forward ones alone, so less is lost where the products rejoin. Surfaces, chains and routes of several steps aren't counted, and can be far faster. Against 5 measured rates of silanes' and aluminium alkyls' eliminations at high pressure, the rates were off by a mean factor of 18.1 in ωB97M-V, 19.8 in PBE0-D3(BJ) and 86.0 in r²SCAN-D4. As free-energy barriers, in ωB97M-V, 8 differences between them of over 0.2 eV (0.68 on average) were 29% off, and 100% had the right sign. So ωB97M-V missed our pass mark (tenfold, with differences under 50% off and 85% right in sign). No transition metal's rate was checked, nor the slowing at low pressure. These rates aren't in the simulation.", "Co(acac)3": {"fastest_at_400_°C": "Co(acac)3 → Co(acac)2 + acac", "doubts": ["Some of these results are doubtful; see the notes after them."], "log10 of a ceiling on the calculated channels' forward rate per second at 200, 300 and 400 °C": {"ωB97M-V": [3.7, 6.5, 6.8], "PBE0-D3(BJ)": [6.1, 6.8, 6.8], "r²SCAN-D4": [-4.1, 0.7, 4.1], "ωB97M(2)": [-4.9, 0.1, 3.5]}, "notes_on_the_results": {"doubts": ["The fastest channel, Co(acac)3 → Co(acac)2 + acac, needs a change of spin, so its real rate may be lower by many powers of ten."]}}, "AlH3(N(CH3)3)": {"fastest_at_400_°C": "AlH3(N(CH3)3) → AlH3 + N(CH3)3", "log10 of a ceiling on the calculated channels' forward rate per second at 200, 300 and 400 °C": {"ωB97M-V": [2.3, 4.2, 5.3], "PBE0-D3(BJ)": [2.3, 4.2, 5.3], "r²SCAN-D4": [2.0, 4.1, 5.2], "ωB97M(2)": [2.2, 4.2, 5.3], "CCSD(T)": [2.1, 4.1, 5.3]}}}}, "simulated_growth": {"about": "Simulated every 25 °C. Growth is the metal's atoms a nm² in the last cycle, and counts from 0.15. It's unlimited, as in chemical vapour deposition, if it's over 30 or if a dose of the precursor by itself still deposits over a quarter as much after 200 to 1,900 s of it, on the shared steps, which lack any traps or routes that this cycle's add. That deposit may then still be changing, by tenfold or more. What one reactant deposits otherwise is named at about that share, and etching is a net loss of the metal. Such rates assume an endless supply of gas. Self-limited growth needn't be saturated, since the cycle may clear the residues that stop a reactant by itself. A window is where growth is self-limited, the metal's share of the deposit is within 9 at.% of the film's, the precursor doesn't go on depositing with its residues, and no foreign solid is named. One is named only if it's favoured at the end of every dose (in unlimited growth, of the precursor's), among the elements and the incomplete set of compounds, nearly all binary, that were calculated. The face also has to hold over one atom a nm² of each of its foreign elements, even if only in whole ligands, so a solid may be favoured within a window too. Of several, the one that gains most for each of its atoms is named, though another may be more stable. All four functionals put every checked deposition from a halide, a carbonyl or RuO4 too far uphill, by about half of its enthalpy's mean size, so a lack of growth, or etching, may be false even where they agree.", "doubt": "The precursor's carbon has no sink in the model's main runs, so any that stays shuts the face, and limits the growth by assumption. A lack of deposition by the precursor alone, or a window's upper end, is therefore no sign that it's stable. In the other limit, if its carbon can also become graphite with no barrier, which may be too easy, the precursor alone first goes on depositing at 550 °C in rev-vdW-DF2. Only bare C atoms and chains become graphite, so any other fragments can jam the face, and delay that by over 100 K.", "rev-vdW-DF2": {"outcomes": {"50 to 275 °C": "the cycles deposit an excess of the co-reactant's metal, with solid Al2O3 favoured; the co-reactant by itself, from the clean face, goes on depositing its own metal", "300 to 650 °C": "the cycles deposit an excess of the co-reactant's metal, with solid C favoured; the co-reactant by itself, from the clean face, goes on depositing its own metal"}, "°C": [100, 150, 200, 250, 300, 350, 400], "Co in a cycle": [0, 0, 0, 0, 0.046, 0.12, 0.041], "Al in a cycle": [1100000, 8800000, 83000, 350000, 2000000, 9800000, 11000000], "Co from the precursor alone, with no sink for its carbon": [0, 0, 0, 0, 0, 0, 0.017], "Co from the precursor alone, if its residues can form solids, and its carbon graphite, with no barrier": [0, 0, 0, 0, 0, 0, 0], "atoms from AlH3(N(CH3)3) alone, in one dose after a long exposure of the clean face": [1100000, 8800000, 83000, 350000, 2000000, 9800000, 11000000], "C left in broken ligands by its first dose": [12, 11, 10, 10, 10, 10, 9.6]}, "r²SCAN+rVV10": {"outcomes": {"50 to 375 °C": "the cycles deposit an excess of the co-reactant's metal, with solid Al2O3 favoured; the co-reactant by itself, from the clean face, goes on depositing its own metal", "400 to 650 °C": "the cycles deposit an excess of the co-reactant's metal, with solid C favoured; the co-reactant by itself, from the clean face, goes on depositing its own metal"}, "°C": [100, 150, 200, 250, 300, 350, 400], "Co in a cycle": [0, 0, 0, 0, 0, 0.0063, 0.019], "Al in a cycle": [46000, 770000, 4300000, 2900000, 17000, 81000, 410000], "Co from the precursor alone, with no sink for its carbon": [0, 0, 0, 0, 0, 0, 0], "Co from the precursor alone, if its residues can form solids, and its carbon graphite, with no barrier": [0, 0, 0, 0.011, 0, 0, 0], "atoms from AlH3(N(CH3)3) alone, in one dose after a long exposure of the clean face": [46000, 770000, 4300000, 2900000, 17000, 81000, 410000], "C left in broken ligands by its first dose": [11, 11, 11, 11, 11, 10]}, "optB88-vdW": {"outcomes": {"50 to 325 °C": "the cycles deposit an excess of the co-reactant's metal, with solid Al2O3 favoured; the co-reactant by itself, from the clean face, goes on depositing its own metal", "350 to 375 °C": "the cycles deposit an excess of the co-reactant's metal, off the film's composition, with solid Al2O3 favoured; the co-reactant by itself, from the clean face, goes on depositing its own metal", "400 to 425 °C": "the cycles deposit an excess of the co-reactant's metal, off the film's composition, with solid C favoured; the co-reactant by itself, from the clean face, goes on depositing its own metal", "450 to 650 °C": "the cycles deposit an excess of the co-reactant's metal, with solid C favoured; the co-reactant by itself, from the clean face, goes on depositing its own metal"}, "°C": [100, 150, 200, 250, 300, 350, 400], "Co in a cycle": [0, 0, 0, 0, 0.035, 0.17, 0.33], "Al in a cycle": [1400000, 11000000, 220000, 1100000, 5800000, 11000000, 11000000], "Co from the precursor alone, with no sink for its carbon": [0, 0, 0, 0, 0, 0, 0.013], "Co from the precursor alone, if its residues can form solids, and its carbon graphite, with no barrier": [0, 0, 0, 0.0071, 0, 0, 0], "atoms from AlH3(N(CH3)3) alone, in one dose after a long exposure of the clean face": [1400000, 11000000, 220000, 1100000, 5800000, 11000000, 11000000], "C left in broken ligands by its first dose": [11, 11, 9.9, 9.9, 10, 9.9, 9.7]}, "RPBE": {"outcomes": {"50 to 475 °C": "the cycles deposit an excess of the co-reactant's metal; the co-reactant by itself, from the clean face, goes on depositing its own metal", "500 to 650 °C": "the cycles deposit an excess of the co-reactant's metal, with solid C favoured; the co-reactant by itself, from the clean face, goes on depositing its own metal"}, "°C": [100, 150, 200, 250, 300, 350, 400], "Co in a cycle": [0, 0, 0, 0, 0, 0, 0], "Al in a cycle": [73, 1900, 31000, 310000, 2100000, 10000000, 11000000], "Co from the precursor alone, with no sink for its carbon": [0, 0, 0, 0, 0, 0, 0], "Co from the precursor alone, if its residues can form solids, and its carbon graphite, with no barrier": [0, 0, 0, 0, 0, 0, 0], "atoms from AlH3(N(CH3)3) alone, in one dose after a long exposure of the clean face": [73, 1900, 31000, 310000, 2100000, 10000000, 11000000], "C left in broken ligands by its first dose": [0, 0, 0, 0, 0, 0, 0]}, "rev-vdW-DF2, if every adsorbate crowds every other": {"50 to 250 °C": "the cycles deposit an excess of the co-reactant's metal, with solid Al2O3 favoured; the co-reactant by itself, from the clean face, goes on depositing its own metal", "275 to 650 °C": "the cycles deposit an excess of the co-reactant's metal; the co-reactant by itself, from the clean face, goes on depositing its own metal"}}, "one_simulated_cycle": {"about": "Cycle 23 of rev-vdW-DF2's simulation at 400 °C, on each nm². Only the largest amounts are given.", "doses": [{"dose": "Co(acac)3", "gases_given_off_less_taken_up": {"H2(g)": 0.54, "HCN(g)": 0.059, "Co(acac)3(g)": -0.041, "CO(g)": 0.035}, "left_after_its_purge": {"Al*": 14, "CCCHCC*": 2.2, "AlH*": 1.5, "CCC*": 1.2, "CCCCC*": 0.46, "O*": 0.2}, "change_in_solids": {"Al(s)": 0.2}}, {"dose": "AlH3(N(CH3)3)", "gases_given_off_less_taken_up": {"H2(g)": 16000000, "AlH3(N(CH3)3)(g)": -11000000, "N(CH3)3(g)": 11000000, "HCN(g)": 98, "C2H4(g)": 94, "CH4(g)": 5.9, "CH3CHCH2(g)": 0.83}, "left_after_its_purge": {"Al*": 14, "CCCHCC*": 2.1, "AlH*": 1.9, "CCC*": 1.2, "CCCCC*": 0.33, "C*": 0.22}, "change_in_solids": {"Al(s)": 11000000}}]}, "simulated_window_up_to_400_°C": {"rev-vdW-DF2": "none", "r²SCAN+rVV10": "none", "optB88-vdW": "none", "RPBE": "none", "agreement": "No functional has one.", "rev-vdW-DF2, if every adsorbate crowds every other": "none"}}